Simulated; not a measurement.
{"property": "binding of a point defect to a dislocation", "host": "SiC", "host_structure": "zinc-blende", "dislocation": "30° Shockley partial", "burgers_vector": "1/6⟨112⟩, 1.78 Å long", "line": "⟨110⟩", "glide_plane": "{111}", "core": "Si core", "form": "glide set, with its core atoms paired along the line", "defect": "interstitial H", "series": ["Interstitials at the 30° Shockley partial (Si core) in 3C-SiC, by defect", "Interstitial H at the dislocations of 3C-SiC, by dislocation"], "definition": "The defect's energy in the perfect crystal less that at its best place found at the core, each over the same cell without it, so that a positive value means attraction. The defect is defined by the atoms added and removed, and may take any shape. The main value has the Fermi level at the middle of each method's own gap, and on each side the charge that HSE06 makes stable there, among those found. The cores' own bands keep their filling.", "cell": "A periodic cell of 576 atoms, 12.3 Å long along the line, has two straight dislocations of opposite sign, joined by a ribbon of intrinsic stacking fault. Each lies 15 Å from the nearest other, and the cell was strained to cancel its mean stress, except along the line. The two cores are chemically unlike. One dislocation takes the defect.", "method": "Plane-wave PAW DFT in our DFT code, at 0 K, with no vibrations or spin–orbit coupling. Every run has a cutoff of 330 eV (the middle of its fade, and below the program's default for many elements) and Gaussian smearing of 0.01 eV. r²SCAN relaxed the structures, at its own lattice. The values in HSE06 and a dielectric-dependent r²SCAN hybrid (15.3% exact exchange, which is 1/ε∞ in r²SCAN) are single points on those. Each supercell's energy follows our DFT code's search for lower electronic states, magnetic ones included. The reference is a perfect supercell of 576 atoms with the same length along the line. Forces are under 0.02 eV/Å, at the k-point (¼, ¼, ¼). Charged cells have Kumagai and Oba's correction, with r²SCAN's static permittivity (a mean of 9.8), and the two cells are aligned by the potential at the atoms farthest from the cores. A charge counts only where our own test finds its carriers bound to the defect, and not spread through the cell or along a core. A carrier that only a hybrid's own relaxation would trap is missed.", "search": "At the core the learned potential PET-MAD made 96 relaxations, from unlike hollows and other places and from random leaps. At each charge of the main search another learned potential relaxed 76 starts. DFT relaxed 23 structures: the lowest of those, and at other charges its own lowest and some with a bond opened, and some for their likeness to the crystal's best. The perfect crystal was searched likewise, with 9 in DFT.", "known_errors": "This kind of calculation missed its small check against measurements. In Si, r²SCAN binds neutral O 44% and neutral B 90% more strongly than measured, and neutral Au 53% more weakly, though measurements average over sites. A weaker check of sites, mostly against images of nitride alloys, passed with 9 of 10: in eight cases in GaN, AlN and diamond (four from one experiment) r²SCAN puts the solute on the observed side of the core, as its size alone would, and in GaN it picks the dislocation that gathers more Al, but not the one that gathers more Mg. Binding energies in other hosts, and the charge levels, are unchecked. In 15 repeats, a cell with 1.8 times the atoms changed r²SCAN's binding by 0.025 eV (3%) on average, and by up to 0.08 eV (20%) for a charged dopant in GaAs. In 5, a longer line changed it by 0.016 eV (1%) on average. In 29 random cases, two searches from different seeds, one twice as wide and neither with exchanges of atoms, gave main values within 0.05 eV in 25. For a vacancy and an interstitial in SiC they differed by 0.6 and 0.7 eV (19 and 66%). In 6 cases the energy at some charge differed by over 0.1 eV, so the other charges and the levels are less sure. On 67 bindings in 14 semiconductors, r²SCAN in VASP differed by 0.024 eV (2%) on average, and at most by 0.18 eV (43%), for Cu in InP. That leaves out five in which VASP ended in another spin state, and those in which it gave no value. In 58 tests of r²SCAN, PBEsol and RPBE on small cells, these settings gave forces within 0.5% of those at 600 eV with the default cores.", "charge": {"at_the_core": 1, "in_the_perfect_crystal": 1}, "binding_energy_eV": {"r²SCAN": 1.55, "HSE06": 1.42, "dielectric-dependent r²SCAN hybrid": 1.56}, "agreement": "All find attraction. They span 0.14 eV, or 9% of their mean size.", "by_charge": {"+3": {"r²SCAN at the core": "2 Si at 1.49–1.50 Å, 0.0 μB, but not stable while the clean core is neutral, so the core itself may hold these carriers", "r²SCAN in the perfect crystal": "not calculated"}, "+2": {"r²SCAN at the core": "2 Si at 1.50 Å, 1.0 μB, but not stable while the clean core is neutral, so the core itself may hold these carriers", "r²SCAN in the perfect crystal": "not calculated"}, "+1": {"r²SCAN at the core": "2 Si at 1.50–1.51 Å, 0.0 μB", "r²SCAN in the perfect crystal": "1 C at 1.11 Å, 0.0 μB", "binding_eV": {"r²SCAN": 1.55, "HSE06": 1.42}}, "0": {"r²SCAN at the core": "2 Si at 1.49–1.86 Å, 1.0 μB, but not stable while the clean core is neutral, so the core itself may hold these carriers", "r²SCAN in the perfect crystal": "4 Si + 6 C at 1.88–2.21 Å, 1.0 μB, and metastable, as freeing carriers to a band gains 0.22 eV"}, "−1": {"r²SCAN at the core": "4 Si + 2 C at 1.81–2.18 Å, 0.0 μB, but not stable while the clean core is neutral, so the core itself may hold these carriers", "r²SCAN in the perfect crystal": "4 Si + 6 C at 1.81–2.23 Å, 0.0 μB"}, "−3": {"r²SCAN at the core": "leaves electrons in a band", "r²SCAN in the perfect crystal": "not calculated"}}, "charge_levels": {"about": "Transitions between the charges that count, in eV above the perfect crystal's valence edge, so with no shallow, hydrogen-like ones. HSE06 has only the charges that r²SCAN makes stable, or nearly so, in or near its gap, at the core or in the crystal. The core's are given only within the window in which the clean core stays neutral, as judged by the clean array's bands and by opening a bond to trap two carriers.", "r²SCAN": {"crystal's_gap": 1.72, "in_the_perfect_crystal": {"+1/−1": 1.3}, "window": [0.49, 1.72], "at_the_core": "none found", "binding_eV_with_the_Fermi_level_at_the_window's_ends": [1.55, 0.72]}, "HSE06": {"crystal's_gap": 2.23, "in_the_perfect_crystal": {"+1/−1": 1.75}, "window": [0.77, 2.23], "at_the_core": "none found", "binding_eV_with_the_Fermi_level_at_the_window's_ends": [1.42, 0.46]}}, "by_place": {"about": "r²SCAN's binding at each unlike place that it relaxed, with the charge +1 there and in the perfect crystal.", "columns": ["x from the core's middle (Å)", "y", "the clean site's volume (% over the crystal's)", "nearest atoms", "binding (eV)"], "rows": [[0.1, 0.6, 2.6, "2 Si at 1.50–1.51 Å", 1.55], [-0.3, -2.4, 4.9, "1 C at 1.11 Å", 0.98], [-0.1, 0.6, 5.2, "1 Si at 1.45 Å", 0.92], [-0.3, -2.4, 5.0, "1 C at 1.11 Å", 0.91]]}, "structures_in_r²SCAN": {"about": "Of the main states. Atoms are given in Å from the guest, with z along the line, and at the core y normal to {111}. The crystal's nearest neighbours are 1.89 Å apart. An interstitial's clean site is the six nearest atoms of the clean cell. A Löwdin charge depends on its basis, and suits only a comparison of the two places.", "clean_core": {"period_ang": 6.16, "in_6.16_ang_of_line": {"rings_of_3_4_5_or_7_atoms": {"5": 3}, "atoms_without_their_four_usual_neighbours": {"Si bonded to 3 C and 1 Si": 2}}, "shortest_and_longest_bonds_ang": {"Si–C": [1.84, 2.0], "Si–Si": [2.37, 2.37]}, "least_and_greatest_bond_angle_deg": [91, 124]}, "at_the_core": {"ang_from_the_core's_middle": 0.6, "side": "the extra half-plane's (compressed)", "clean_site's_Voronoi_volume_percent_over_the_crystal's": 2.6, "electron's_potential_energy_at_the_clean_site_over_the_far_atoms'_eV": 0.2, "nearest_atoms": "2 Si at 1.50–1.51 Å", "host_atoms_that_moved_over_0.3_bonds": 0, "Lowdin_charge_e": -0.18, "moment_added_to_the_cell_muB": 0.0, "charge_correction_eV": 0.1, "atoms": ["H 0.00 0.00 0.00", "Si 0.04 0.03 1.50", "Si -0.03 0.03 -1.51", "C -1.65 -0.79 -1.30", "C 1.66 -0.80 1.29", "C 0.01 1.85 -1.54", "C 0.03 1.85 1.59", "Si -2.52 -0.14 0.26", "C -1.56 -0.77 1.86", "C 1.56 -0.79 -1.86", "Si 2.54 -0.15 -0.27", "Si -0.86 2.44 0.05", "C -2.58 1.74 0.17", "C 2.62 1.74 -0.13", "Si -1.41 -2.66 -0.99", "Si 1.43 -2.68 0.96", "C -0.42 -3.23 0.64", "Si 1.80 2.42 1.45"]}, "in_the_perfect_crystal": {"nearest_atoms": "1 C at 1.11 Å", "host_atoms_that_moved_over_0.3_bonds": 0, "Lowdin_charge_e": 0.27, "moment_added_to_the_cell_muB": 0.0, "charge_correction_eV": 0.1, "atoms": ["H 0.00 0.00 0.00", "C -0.60 0.58 0.73", "Si -0.66 -1.46 0.83", "Si 1.25 1.27 0.81", "C 0.26 -1.95 -0.74", "Si -1.56 1.25 -0.81", "C 2.05 0.58 -0.75", "C -0.63 0.57 -2.30", "Si 2.06 -1.33 -0.75", "Si -0.63 -1.32 -2.30", "Si 1.16 1.21 -2.30", "Si -1.51 1.19 2.35", "C 0.27 -1.96 2.34", "C 2.05 0.57 2.33", "C -2.43 -1.97 0.79", "Si 2.05 -1.32 2.32"]}}, "run_times": ["r²SCAN relaxation of the host alone in the dipole's cell, with a search for lower electronic states, in our DFT code (576 atoms): 290 s on 16 vCPUs (AMD EPYC).", "a search of a defect's sites and shapes, with the learned potential PET-MAD, 2 runs (576 atoms): 278 to 816 s each on 16 vCPUs (AMD EPYC).", "r²SCAN relaxation of the defect in the dipole's cell, with a search for lower electronic states, in our DFT code, 23 runs (577 atoms): 18 to 42 s each on one H100.", "relaxations with a learned potential, and not DFT, 11 runs (577 atoms): 17 to 34 s each on one shared H100.", "r²SCAN relaxation of the host after the guest has left, in the dipole's cell, with a search for lower electronic states, in our DFT code, 2 runs (576 atoms): 19 to 21 s each on one H100.", "HSE06 single point of the defect in the dipole's cell, with a search for lower electronic states, in our DFT code, 5 runs (577 atoms): 30 to 34 s each on one H100.", "HSE06 single point of the host alone in the dipole's cell, with a search for lower electronic states, in our DFT code (576 atoms): 27 s on one H200.", "r²SCAN relaxation of carriers that the clean core traps, in the dipole's cell, with a search for lower electronic states, in our DFT code, 2 runs (576 atoms): 298 to 303 s each on 16 vCPUs (AMD EPYC).", "HSE06 single point of carriers that the clean core traps, in the dipole's cell, with a search for lower electronic states, in our DFT code (576 atoms): 28 s on one H200.", "dielectric-dependent r²SCAN hybrid single point of the defect in the dipole's cell, with a search for lower electronic states, in our DFT code (577 atoms): 40 s on one H100.", "dielectric-dependent r²SCAN hybrid single point of the host alone in the dipole's cell, with a search for lower electronic states, in our DFT code (576 atoms): 38 s on one H200.", "r²SCAN relaxation of the host alone in the perfect supercell, with a search for lower electronic states, in our DFT code (576 atoms): 245 s on 16 vCPUs (AMD EPYC).", "r²SCAN relaxation of the defect in the perfect supercell, with a search for lower electronic states, in our DFT code, 9 runs (577 atoms): 18 to 57 s each on one H100.", "HSE06 single point of the defect in the perfect supercell, with a search for lower electronic states, in our DFT code, 2 runs (577 atoms): 31 to 34 s each on one H100.", "HSE06 single point of the host alone in the perfect supercell, with a search for lower electronic states, in our DFT code (576 atoms): 29 s on one H200.", "dielectric-dependent r²SCAN hybrid single point of the defect in the perfect supercell, with a search for lower electronic states, in our DFT code (577 atoms): 39 s on one H100.", "dielectric-dependent r²SCAN hybrid single point of the host alone in the perfect supercell, with a search for lower electronic states, in our DFT code (576 atoms): 36 s on one H200."]}